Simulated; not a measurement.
{"formula": "CaZn11Si", "space_group": "C2/m", "property": "plasma frequency and Fermi velocity", "method": {"name": "r²SCAN", "program": "The DFT code and BoltzTraP2 26.3.1", "known_error": "In our tests on 28 metals, its plasma frequencies missed the measured ones by 13% in the median and were mostly too high, most of all in the magnets Fe and FeSn, at 1.7 and 2.6 times the measured."}, "notes": ["BoltzTraP2 interpolated the bands from 2215 irreducible k-points. The sums over the Fermi surface are at 300 K, without spin–orbit coupling. The plasma frequency is Drude's, unscreened. All electrons are taken to have one mean free path λ, which isn't calculated. Correlations that make electrons heavier are left out."], "structure": {"cell": {"a": 5.195, "b": 12.423, "c": 6.713, "beta": 112.51}, "sites": [["Ca", "2a", 0, 0, 0], ["Zn", "2c", 0, 0, 0.5], ["Zn", "4e", 0.25, 0.25, 0], ["Zn", "8j", 0.1113, 0.3895, 0.2203], ["Zn", "8j", 0.1669, 0.1783, 0.3549], ["Si", "2d", 0, 0.5, 0.5]], "relaxed_in": "r²SCAN", "starting_structure": "a calculated one from the Alexandria database"}, "values": {"plasma_frequency_eV": 5.53, "rms_fermi_velocity_1e5_m_per_s": 9.27, "resistivity_times_mean_free_path_1e-16_ohm_m2": 16.0, "lowest_plasma_frequency_eV": 4.94, "highest_plasma_frequency_eV": 6.55, "resistivity_times_mean_free_path_along_best_axis_1e-16_ohm_m2": 11.9, "resistivity_times_mean_free_path_along_worst_axis_1e-16_ohm_m2": 19.6}, "ground_state": {"method": "r²SCAN", "program": "dft", "energy_above_hull_meV_per_atom": 102, "magnetic_order": "none"}, "notes_on_the_results": {"notes": ["The plasma frequency is 6.55 eV at 6° from a and 4.94 across that direction, with a root mean square of 5.53. On their own k-mesh, these sums have 0.21 states per eV and atom at the Fermi level.", "The resistivity times λ is 11.9 × 10⁻¹⁶ Ω m² at 7° from a, 19.2 along b and 19.6 at 7° from the normal to the ab plane, with a harmonic mean of 16.0."]}, "run_times": {"this_property": ["r²SCAN single point with band energies, 7 runs (13 atoms, 240 k-points): from 13 s (bands at 320 k-points) to 53 s (bands at 2,215 k-points) on 16 vCPUs (AMD EPYC), summing to 2.8 min.", "BoltzTraP2, band interpolation and Boltzmann transport, 4 runs (13 atoms, 5 bands): from 9 s (125 irreducible k-points) to 28 s (2,215 irreducible k-points) on 4 vCPUs (Intel Xeon), summing to 58 s.", "Together these used 49 vCPU-minutes."]}}